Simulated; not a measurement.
{"formula": "Ca4MgGa", "space_group": "C2/c", "property": "plasma frequency and Fermi velocity", "method": {"name": "r²SCAN", "program": "The DFT code and BoltzTraP2 26.3.1", "known_error": "In our tests on 28 metals, its plasma frequencies missed the measured ones by 13% in the median and were mostly too high, most of all in the magnets Fe and FeSn, at 1.7 and 2.6 times the measured."}, "notes": ["BoltzTraP2 interpolated the bands from 8541 irreducible k-points. The sums over the Fermi surface are at 300 K, without spin–orbit coupling. The plasma frequency is Drude's, unscreened. All electrons are taken to have one mean free path λ, which isn't calculated. Correlations that make electrons heavier are left out."], "structure": {"cell": {"a": 9.487, "b": 14.136, "c": 6.442, "beta": 108.7}, "sites": [["Ca", "8f", 0.1066, 0.1717, 0.0535], ["Ca", "8f", 0.2166, 0.4195, 0.3682], ["Mg", "4e", 0, 0.6231, 0.25], ["Ga", "4e", 0, 0.9999, 0.25]], "relaxed_in": "r²SCAN", "starting_structure": "a calculated one from the Alexandria database"}, "values": {"plasma_frequency_eV": 2.8, "rms_fermi_velocity_1e5_m_per_s": 3.14, "resistivity_times_mean_free_path_1e-16_ohm_m2": 23.1, "lowest_plasma_frequency_eV": 2.01, "highest_plasma_frequency_eV": 3.59, "resistivity_times_mean_free_path_along_best_axis_1e-16_ohm_m2": 17.5, "resistivity_times_mean_free_path_along_worst_axis_1e-16_ohm_m2": 35.6}, "ground_state": {"method": "r²SCAN", "program": "dft", "energy_above_hull_meV_per_atom": 71, "magnetic_order": "none"}, "notes_on_the_results": {"notes": ["The plasma frequency is 3.59 eV at 5° from c, 2.58 at 5° from the normal to the bc plane and 2.01 along b, with a root mean square of 2.80. On their own k-mesh, these sums have 1.04 states per eV and atom at the Fermi level.", "The resistivity times λ is 17.5 × 10⁻¹⁶ Ω m² at 15° from c, 22.4 at 15° from the normal to the bc plane and 35.6 along b, with a harmonic mean of 23.1."]}, "run_times": {"this_property": ["r²SCAN single point with band energies, 15 runs (12 atoms, 135 k-points): from 15 s (bands at 63 k-points) to 1.8 min (bands at 2,135 k-points) on 16 vCPUs, summing to 13 min.", "BoltzTraP2, band interpolation and Boltzmann transport, 5 runs (12 atoms, 8 bands): from 3 s (63 irreducible k-points) to 56 s (2,998 irreducible k-points) on 4 vCPUs (AMD EPYC), summing to 74 s.", "BoltzTraP2, band interpolation and Boltzmann transport (12 atoms, 8 bands, 8,541 irreducible k-points): 3.1 min on 32 vCPUs (AMD EPYC).", "Together these used 5.1 vCPU-hours."]}}